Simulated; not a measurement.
{"material": "amorphous SiO₂/largely crystalline HfO₂ with an oxide layer of 75% Zr and 25% Ca", "family": "dipole layers between amorphous silica and largely crystalline hafnia", "design": {"dopant": "Zr", "codopant": "Ca", "share": 25}, "added_cations_1e14_per_cm2": {"Ca": 1.81, "Zr": 5.44}, "method": "Learned potentials made this structure. NEP89 quenched the two films, and PET-MAD relaxed them, and then, with every mass set to 25 u, melted the middle of the stack at 5000 K, held it at 3200 K for 4.5 ps, cooled it to 1400 K in 9 ps and then to 100 K, and relaxed it. r²SCAN at 500 eV (PAW, Γ point, dipole correction) then relaxed it for up to 12 steps, towards 0.12 eV/Å. Atoms tagged 0 stayed where the potentials put them, and those tagged 2 moved as one body. The undoped stacks' and crystalline oxides' values were calculated beforehand in the DFT code, with the same PAW files. A threshold shift is the vacuum step of a blank, which is the same stack with a layer of HfO₂, less this stack's.", "check_against_measurements": "This method missed its check: for six elements, differences between mean shifts were 0.32 V off, where 0.25 was allowed and predicting no change gives 0.44. That supports a large change's direction, and not its size. The other quantities are unchecked. No measured shift was compared for Ca. No measured shift was compared for Zr.", "limits": "There is no silicon channel, gate metal or fixed charge, and the layer was put at the interface by hand. The potentials have no explicit long-range electrostatics. PET-MAD's energies favour large dipoles more than r²SCAN's do, so it probably exaggerates differences between layers. The slab's free faces can set its gap. The melt's height is fixed by an assumed volume for each oxide, which the added thickness mostly repeats.", "note": "This is one small glass. Its step scatters from glass to glass by 0.6 to 1.2 V, depending on the layer, so only the mean of many is a prediction. A state's shares are as the DFT code divides it among the atoms, and another division would give other shares.", "zero_of_the_shifts": "The blank only adds HfO₂ to HfO₂, which should shift nothing, yet its vacuum step lies 0.26 ± 0.05 V from that of the stack with no layer, for an unknown cause. So the zero of these shifts is unsure by about that much, and those from the blank were mostly more negative than the measured ones.", "threshold_shift_of_all_cells_V": {"mean": -0.308, "standard_error": 0.065, "cells": 126, "mean_from_the_stack_with_no_layer": -0.053}, "r2SCAN": {"vacuum_step_hafnia_less_silica_eV": -2.606, "slab_gap_eV": 1.882, "highest_filled_state_shares": {"O": 0.93, "Si": 0.07, "Hf": 0.0, "Zr": 0.0, "Ca": 0.0}, "lowest_empty_state_shares": {"O": 0.29, "Si": 0.0, "Hf": 0.07, "Zr": 0.63, "Ca": 0.01}, "threshold_shift_V": 1.858, "largest_force_left_eV_per_angstrom": 0.324, "dopants": {"Ca": {"effective_coordination_number": 4.58, "oxygen_bond_angstrom": 2.386, "share_of_its_oxygens_on_Si": 0.7, "share_of_its_oxygens_on_Hf": 0.3}, "Zr": {"effective_coordination_number": 5.05, "oxygen_bond_angstrom": 2.073, "share_of_its_oxygens_on_Si": 0.38, "share_of_its_oxygens_on_Hf": 0.46}}, "Si_O_Si_bridges": 43, "oxygens_on_one_Si": 10, "O_O_bonds": 0}, "structure_from_the_learned_potentials": {"cell_angstrom": [10.5, 10.5, 29.0], "elements": "O Si Si O Si Si O O O O O O O O Si Si O Si O O Si O Si O O O O O O O O O Si Si Si Si O Si O O O O O O O O O Si Si Si O O Si O Si Si Si O O Si O Si O O O O O O O O Si O O O O Hf O Hf Hf O O Hf O O Hf O O O O O O O O O Hf O O O O Hf Hf O Hf Hf Hf O O Hf O Hf O O Hf Hf Hf O Hf O Hf Hf O Hf O O O O O O O O O O O O Hf O O Hf O O Hf Hf O O Zr O O O O O Zr Zr O O O O Ca Zr O O O O O Zr Ca Zr", "tags": "0011110101001001111010101000011110000011100111111000010001011110000010012121122121112112222211121212122112222122222112121111111221211112222112121111111111111111111111", "positions_angstrom": [[3.792, 8.636, 7.667], [7.759, 6.128, 5.934], [8.477, 1.087, 8.68], [9.599, 0.925, 12.438], [10.203, 8.913, 8.741], [1.902, 9.523, 10.843], [2.529, 9.743, 5.738], [4.123, 4.904, 9.825], [0.84, 8.974, 7.541], [9.629, 7.408, 8.914], [9.82, 1.981, 8.07], [0.315, 0.647, 6.05], [0.484, 9.33, 10.112], [5.934, 2.507, 5.644], [5.158, 8.145, 8.408], [8.124, 1.05, 11.859], [1.215, 3.241, 13.76], [3.261, 1.159, 9.035], [7.341, 2.233, 12.76], [5.305, 6.587, 8.026], [6.204, 9.542, 13.118], [7.894, 6.068, 7.545], [3.117, 5.472, 12.949], [7.062, 10.428, 5.598], [5.337, 3.312, 11.552], [6.581, 5.103, 5.486], [7.075, 1.338, 7.796], [5.059, 8.904, 5.361], [7.426, 7.683, 5.525], [5.039, 8.097, 10.035], [2.622, 8.111, 11.129], [7.162, 10.25, 11.98], [8.915, 5.181, 11.43], [0.003, 4.905, 6.073], [1.467, 10.311, 6.823], [2.9, 5.617, 5.867], [6.392, 8.9, 7.666], [5.436, 4.038, 5.951], [3.005, 4.135, 12.044], [4.157, 6.502, 12.248], [9.231, 6.64, 11.999], [0.161, 3.307, 5.92], [8.515, 2.015, 5.747], [7.498, 4.781, 12.102], [1.599, 10.267, 12.265], [10.172, 4.194, 11.923], [5.939, 10.49, 14.353], [0.446, 4.61, 13.327], [3.929, 3.631, 10.8], [7.073, 1.446, 6.177], [10.377, 5.223, 7.672], [4.625, 1.343, 8.375], [3.629, 8.592, 6.031], [8.826, 5.028, 9.839], [6.535, 8.962, 6.027], [9.963, 1.967, 6.45], [4.356, 5.309, 8.291], [2.969, 2.472, 10.143], [9.2, 5.596, 5.352], [6.507, 3.622, 12.66], [2.953, 10.46, 10.106], [4.213, 7.944, 11.436], [9.018, 10.028, 8.544], [1.372, 5.433, 5.399], [4.016, 4.548, 5.28], [2.956, 5.472, 7.493], [5.168, 4.098, 7.567], [2.117, 0.875, 7.896], [6.95, 8.122, 13.492], [3.246, 7.139, 5.459], [9.157, 5.873, 8.525], [8.236, 1.473, 10.245], [4.27, 7.443, 23.72], [2.504, 3.94, 18.157], [0.773, 10.258, 23.675], [5.99, 0.101, 19.542], [4.26, 9.177, 19.989], [0.772, 3.638, 22.185], [4.273, 8.889, 22.198], [9.575, 4.048, 18.249], [6.025, 5.053, 21.703], [2.585, 5.296, 19.592], [7.835, 6.281, 15.602], [9.829, 8.582, 14.297], [4.272, 3.637, 22.187], [0.785, 1.158, 19.848], [1.509, 5.858, 13.132], [6.024, 10.302, 21.713], [0.772, 5.003, 23.66], [7.77, 10.257, 23.674], [7.774, 5.004, 23.66], [2.523, 5.051, 21.704], [6.106, 1.642, 17.834], [9.524, 9.083, 18.089], [2.482, 10.483, 19.494], [7.77, 2.199, 23.716], [0.763, 6.45, 19.693], [7.77, 7.444, 23.719], [4.574, 6.933, 16.304], [6.021, 6.299, 23.29], [7.782, 7.915, 18.526], [4.27, 2.197, 23.718], [0.772, 8.891, 22.2], [0.749, 2.698, 18.461], [7.863, 2.632, 18.29], [2.523, 2.523, 21.903], [9.522, 7.776, 21.908], [7.772, 8.89, 22.199], [9.521, 10.303, 21.718], [5.988, 5.261, 19.574], [6.021, 7.776, 21.907], [2.522, 10.304, 21.716], [9.521, 6.298, 23.29], [9.52, 1.056, 23.299], [2.522, 6.299, 23.29], [0.786, 9.128, 19.982], [9.485, 5.396, 19.715], [0.772, 2.199, 23.715], [9.542, 0.038, 19.573], [6.022, 1.052, 23.297], [2.52, 9.069, 18.002], [0.754, 7.817, 18.228], [0.794, 3.95, 20.097], [4.217, 1.163, 19.542], [9.285, 6.559, 17.98], [1.309, 0.636, 15.15], [7.636, 3.899, 19.907], [9.521, 2.524, 21.904], [4.276, 10.255, 23.672], [0.57, 3.448, 16.406], [4.273, 5.003, 23.66], [7.758, 6.488, 20.014], [7.71, 3.839, 16.527], [6.057, 4.059, 14.184], [4.349, 7.867, 18.258], [9.523, 5.051, 21.703], [6.02, 2.524, 21.904], [7.771, 3.638, 22.186], [2.523, 7.777, 21.908], [4.314, 3.912, 20.017], [4.152, 2.646, 18.101], [2.522, 1.054, 23.298], [7.796, 9.176, 20.082], [0.772, 7.444, 23.719], [1.997, 2.4, 15.515], [6.078, 9.141, 18.109], [9.806, 5.156, 14.34], [2.3, 1.468, 17.804], [2.335, 8.295, 14.737], [3.952, 2.525, 16.023], [2.626, 6.653, 15.719], [6.088, 5.328, 16.048], [0.655, 6.57, 16.395], [9.526, 1.508, 18.038], [2.615, 6.64, 17.931], [4.791, 9.066, 12.42], [0.832, 1.998, 11.714], [9.539, 5.097, 16.403], [3.482, 5.236, 14.523], [5.447, 4.28, 17.741], [7.746, 1.141, 19.772], [4.342, 6.489, 19.741], [6.336, 6.563, 17.961], [1.004, 9.57, 14.046], [6.074, 1.865, 15.266], [8.592, 7.181, 13.827]]}, "structure_after_r2SCAN": {"cell_angstrom": [10.5, 10.5, 29.0], "elements": "O Si Si O Si Si O O O O O O O O Si Si O Si O O Si O Si O O O O O O O O O Si Si Si Si O Si O O O O O O O O O Si Si Si O O Si O Si Si Si O O Si O Si O O O O O O O O Si O O O O Hf O Hf Hf O O Hf O O Hf O O O O O O O O O Hf O O O O Hf Hf O Hf Hf Hf O O Hf O Hf O O Hf Hf Hf O Hf O Hf Hf O Hf O O O O O O O O O O O O Hf O O Hf O O Hf Hf O O Zr O O O O O Zr Zr O O O O Ca Zr O O O O O Zr Ca Zr", "tags": "0011110101001001111010101000011110000011100111111000010001011110000010012121122121112112222211121212122112222122222112121111111221211112222112121111111111111111111111", "positions_angstrom": [[3.792, 8.636, 7.667], [7.759, 6.128, 5.934], [8.488, 1.055, 8.636], [9.506, 0.647, 12.493], [10.189, 8.906, 8.71], [1.86, 9.56, 10.796], [2.529, 9.743, 5.738], [4.062, 4.878, 9.81], [0.84, 8.974, 7.541], [9.644, 7.395, 8.939], [9.82, 1.981, 8.07], [0.315, 0.647, 6.05], [0.414, 9.42, 10.084], [5.934, 2.507, 5.644], [5.158, 8.145, 8.408], [8.06, 0.929, 11.818], [1.03, 3.089, 13.535], [3.275, 1.12, 9.004], [7.388, 2.197, 12.638], [5.305, 6.587, 8.026], [5.995, 9.55, 12.988], [7.894, 6.068, 7.545], [3.2, 5.393, 12.91], [7.062, 10.428, 5.598], [5.389, 3.148, 11.293], [6.581, 5.103, 5.486], [7.075, 1.338, 7.796], [5.059, 8.904, 5.361], [7.426, 7.683, 5.525], [4.985, 8.096, 10.032], [2.482, 8.097, 11.069], [7.016, 10.209, 11.859], [8.85, 5.159, 11.318], [0.003, 4.905, 6.073], [1.467, 10.311, 6.823], [2.9, 5.617, 5.867], [6.392, 8.9, 7.666], [5.436, 4.038, 5.951], [3.128, 4.046, 12.057], [4.076, 6.536, 12.184], [9.129, 6.652, 11.803], [0.161, 3.307, 5.92], [8.515, 2.015, 5.747], [7.464, 4.741, 12.053], [1.52, 10.39, 12.152], [10.173, 4.226, 11.732], [5.861, 10.481, 14.25], [0.358, 4.519, 13.204], [3.921, 3.541, 10.708], [7.073, 1.446, 6.177], [10.377, 5.223, 7.672], [4.625, 1.343, 8.375], [3.629, 8.592, 6.031], [8.722, 4.95, 9.748], [6.535, 8.962, 6.027], [9.963, 1.967, 6.45], [4.356, 5.309, 8.291], [2.881, 2.421, 10.12], [9.2, 5.596, 5.352], [6.452, 3.523, 12.479], [2.98, 10.382, 10.037], [4.078, 7.98, 11.376], [8.992, 9.995, 8.461], [1.372, 5.433, 5.399], [4.016, 4.548, 5.28], [2.956, 5.472, 7.493], [5.168, 4.098, 7.567], [2.117, 0.875, 7.896], [6.585, 8.036, 13.235], [3.246, 7.139, 5.459], [9.157, 5.873, 8.525], [8.396, 1.387, 10.251], [3.789, 7.52, 23.367], [2.032, 3.975, 17.827], [0.291, 10.334, 23.322], [5.523, 0.168, 19.209], [3.768, 9.256, 19.657], [0.291, 3.714, 21.832], [3.791, 8.966, 21.845], [9.124, 4.061, 17.971], [5.543, 5.129, 21.351], [2.103, 5.371, 19.225], [7.373, 6.132, 15.213], [9.281, 8.568, 14.137], [3.79, 3.714, 21.834], [0.311, 1.216, 19.555], [1.554, 5.687, 13.239], [5.543, 10.379, 21.361], [0.29, 5.08, 23.307], [7.288, 10.334, 23.322], [7.293, 5.081, 23.307], [2.041, 5.128, 21.351], [5.642, 1.698, 17.59], [9.042, 9.096, 17.748], [2.0, 10.53, 19.171], [7.288, 2.276, 23.363], [0.268, 6.514, 19.306], [7.288, 7.521, 23.366], [4.048, 7.246, 15.971], [5.54, 6.376, 22.937], [7.289, 7.972, 18.145], [3.789, 2.274, 23.365], [0.291, 8.968, 21.848], [0.279, 2.741, 18.178], [7.433, 2.658, 18.008], [2.041, 2.6, 21.55], [9.041, 7.853, 21.556], [7.29, 8.967, 21.846], [9.039, 10.38, 21.366], [5.499, 5.34, 19.198], [5.54, 7.853, 21.554], [2.04, 10.38, 21.363], [9.04, 6.375, 22.937], [9.039, 1.133, 22.946], [2.04, 6.376, 22.937], [0.304, 9.19, 19.644], [8.989, 5.48, 19.361], [0.29, 2.276, 23.362], [9.079, 0.056, 19.231], [5.54, 1.129, 22.944], [2.02, 9.13, 17.663], [0.272, 7.846, 17.813], [0.339, 4.034, 19.765], [3.736, 1.225, 19.247], [8.751, 6.554, 17.597], [0.731, 0.539, 15.058], [7.149, 3.979, 19.567], [9.04, 2.601, 21.552], [3.794, 10.332, 23.319], [0.103, 3.388, 16.116], [3.792, 5.08, 23.308], [7.246, 6.57, 19.648], [7.299, 3.741, 16.235], [5.783, 3.942, 13.896], [3.836, 7.966, 17.903], [9.041, 5.128, 21.35], [5.539, 2.601, 21.551], [7.289, 3.715, 21.833], [2.041, 7.854, 21.555], [3.858, 3.986, 19.661], [3.694, 2.692, 17.807], [2.04, 1.131, 22.945], [7.322, 9.226, 19.726], [0.29, 7.52, 23.366], [1.566, 2.244, 15.366], [5.596, 9.208, 17.785], [9.635, 5.08, 14.097], [1.837, 1.498, 17.521], [1.668, 8.37, 14.353], [3.538, 2.437, 15.757], [2.118, 6.8, 15.317], [5.468, 5.452, 15.687], [0.2, 6.596, 16.093], [9.075, 1.521, 17.732], [2.153, 6.691, 17.583], [4.541, 9.19, 12.324], [0.631, 1.932, 11.361], [9.026, 5.005, 16.085], [3.617, 5.346, 14.49], [4.93, 4.355, 17.342], [7.295, 1.186, 19.484], [3.876, 6.559, 19.381], [5.851, 6.608, 17.546], [0.298, 9.765, 13.695], [5.729, 1.905, 15.118], [8.226, 7.091, 13.556]]}, "run_times": ["melt and quench of 2 cells with the learned potential PET-MAD, 64 runs (166 atoms): 1,982 to 6,646 s each on 4 vCPUs (AMD EPYC, Intel Xeon).", "r²SCAN relaxation, 126 runs (166 atoms): 110 to 870 s each on 16 vCPUs (AMD EPYC, Intel Xeon).", "HSE06 single point, 4 runs (166 atoms): 451 to 991 s each on 16 vCPUs (AMD EPYC, Intel Xeon)."]}